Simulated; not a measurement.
{"series": "Responses to fields and strains: GaN with 2 Ca on cation sites and 2 X on cation sites, in a cell of 48 formula units, stress-free", "what_changes": "the element X", "about": "These values are gathered from the members' own records, and the series may have further members that aren't given here. A pair of members is compared in the methods that have both. The methods disagree on it if two put it in opposite orders, each by more than any stated margin, and it's otherwise too close to tell if one is within that margin. Signs are counted likewise. A percentage is null where the mean size is within the margin. Agreement between methods doesn't show that they're right.", "quantities": [{"quantity": "the wurtzite phase's static permittivity along c", "methods_and_checks": ["DFT, for one domain at 0 K, from structures that the learned potential PET-MAD proposed. Each functional has its own relaxations. Against measurements, the static permittivity of stress-free cells in r²SCAN+rVV10 had errors of +0 to +1% (2 values) in GaN."], "members": [{"member": "Ti", "r²SCAN+rVV10": 11.25, "r²SCAN": 11.34, "PBEsol": 11.95, "LDA": 11.48, "HSE06": 10.97}, {"member": "Zr", "r²SCAN+rVV10": 11.44, "r²SCAN": 11.53, "PBEsol": 12.13, "LDA": 11.67, "HSE06": 11.16}, {"member": "Hf", "r²SCAN+rVV10": 11.22, "r²SCAN": 11.31, "PBEsol": 11.9, "LDA": 11.43, "HSE06": 10.96}, {"member": "Si", "r²SCAN+rVV10": 10.69, "r²SCAN": 10.78, "PBEsol": 11.35, "LDA": 10.88, "HSE06": 10.43}, {"member": "Ge", "r²SCAN+rVV10": 10.74, "r²SCAN": 10.83, "PBEsol": 11.41, "LDA": 10.93, "HSE06": 10.46}, {"member": "Sn", "r²SCAN+rVV10": 10.99, "r²SCAN": 11.08, "PBEsol": 11.69, "LDA": 11.19, "HSE06": 10.66}], "agreement": {"margin": 0.05, "all methods": {"on_each_member's_sign": {"agree": 6, "disagree": 0}, "on_each_pair's_order": {"agree": 13, "disagree": 0, "too_close_to_tell": 2}}, "r²SCAN against r²SCAN+rVV10": {"on_each_member's_sign": {"agree": 6, "disagree": 0}, "on_each_pair's_order": {"agree": 13, "disagree": 0, "too_close_to_tell": 2}, "mean_difference": 0.09, "mean_absolute_difference_as_percent_of_the_mean_size": 0.8, "mean_absolute_difference_in_changes_between_members_as_percent_of_their_mean_size": 0.0}, "PBEsol against r²SCAN+rVV10": {"on_each_member's_sign": {"agree": 6, "disagree": 0}, "on_each_pair's_order": {"agree": 13, "disagree": 0, "too_close_to_tell": 2}, "mean_difference": 0.683, "mean_absolute_difference_as_percent_of_the_mean_size": 6.2, "mean_absolute_difference_in_changes_between_members_as_percent_of_their_mean_size": 5.4}, "LDA against r²SCAN+rVV10": {"on_each_member's_sign": {"agree": 6, "disagree": 0}, "on_each_pair's_order": {"agree": 13, "disagree": 0, "too_close_to_tell": 2}, "mean_difference": 0.208, "mean_absolute_difference_as_percent_of_the_mean_size": 1.9, "mean_absolute_difference_in_changes_between_members_as_percent_of_their_mean_size": 6.0}, "HSE06 against r²SCAN+rVV10": {"on_each_member's_sign": {"agree": 6, "disagree": 0}, "on_each_pair's_order": {"agree": 13, "disagree": 0, "too_close_to_tell": 2}, "mean_difference": -0.282, "mean_absolute_difference_as_percent_of_the_mean_size": 2.5, "mean_absolute_difference_in_changes_between_members_as_percent_of_their_mean_size": 7.4}}}, {"quantity": "the wurtzite phase's e33, in C/m²", "methods_and_checks": ["DFT, for one domain at 0 K, from structures that the learned potential PET-MAD proposed. Each functional has its own relaxations. This quantity wasn't checked against measurements in GaN."], "members": [{"member": "Ti", "r²SCAN+rVV10": 0.88, "r²SCAN": 0.82, "PBEsol": 0.84, "LDA": 0.91, "HSE06": 0.85}, {"member": "Zr", "r²SCAN+rVV10": 1.02, "r²SCAN": 0.95, "PBEsol": 0.98, "LDA": 1.06, "HSE06": 0.99}, {"member": "Hf", "r²SCAN+rVV10": 0.99, "r²SCAN": 0.93, "PBEsol": 0.95, "LDA": 1.02, "HSE06": 0.97}, {"member": "Si", "r²SCAN+rVV10": 0.81, "r²SCAN": 0.75, "PBEsol": 0.78, "LDA": 0.84, "HSE06": 0.79}, {"member": "Ge", "r²SCAN+rVV10": 0.82, "r²SCAN": 0.75, "PBEsol": 0.78, "LDA": 0.84, "HSE06": 0.8}, {"member": "Sn", "r²SCAN+rVV10": 0.88, "r²SCAN": 0.82, "PBEsol": 0.84, "LDA": 0.9, "HSE06": 0.85}], "agreement": {"margin": 0.015, "all methods": {"on_each_member's_sign": {"agree": 6, "disagree": 0}, "on_each_pair's_order": {"agree": 13, "disagree": 0, "too_close_to_tell": 2}}, "r²SCAN against r²SCAN+rVV10": {"on_each_member's_sign": {"agree": 6, "disagree": 0}, "on_each_pair's_order": {"agree": 13, "disagree": 0, "too_close_to_tell": 2}, "mean_difference": -0.0633, "mean_absolute_difference_as_percent_of_the_mean_size": 7.0, "mean_absolute_difference_in_changes_between_members_as_percent_of_their_mean_size": 5.1}, "PBEsol against r²SCAN+rVV10": {"on_each_member's_sign": {"agree": 6, "disagree": 0}, "on_each_pair's_order": {"agree": 13, "disagree": 0, "too_close_to_tell": 2}, "mean_difference": -0.0383, "mean_absolute_difference_as_percent_of_the_mean_size": 4.3, "mean_absolute_difference_in_changes_between_members_as_percent_of_their_mean_size": 3.2}, "LDA against r²SCAN+rVV10": {"on_each_member's_sign": {"agree": 6, "disagree": 0}, "on_each_pair's_order": {"agree": 13, "disagree": 0, "too_close_to_tell": 2}, "mean_difference": 0.0283, "mean_absolute_difference_as_percent_of_the_mean_size": 3.1, "mean_absolute_difference_in_changes_between_members_as_percent_of_their_mean_size": 8.3}, "HSE06 against r²SCAN+rVV10": {"on_each_member's_sign": {"agree": 6, "disagree": 0}, "on_each_pair's_order": {"agree": 13, "disagree": 0, "too_close_to_tell": 2}, "mean_difference": -0.025, "mean_absolute_difference_as_percent_of_the_mean_size": 2.8, "mean_absolute_difference_in_changes_between_members_as_percent_of_their_mean_size": 5.8}}}, {"quantity": "the wurtzite phase's d33 with its plane clamped, in pm/V", "methods_and_checks": ["DFT, for one domain at 0 K, from structures that the learned potential PET-MAD proposed. Each functional has its own relaxations. This quantity wasn't checked against measurements in GaN."], "members": [{"member": "Ti", "r²SCAN+rVV10": 2.48, "r²SCAN": 2.33, "PBEsol": 2.52, "LDA": 2.55, "HSE06": 2.39}, {"member": "Zr", "r²SCAN+rVV10": 3.0, "r²SCAN": 2.82, "PBEsol": 3.06, "LDA": 3.09, "HSE06": 2.92}, {"member": "Hf", "r²SCAN+rVV10": 2.9, "r²SCAN": 2.73, "PBEsol": 2.94, "LDA": 2.95, "HSE06": 2.85}, {"member": "Si", "r²SCAN+rVV10": 2.16, "r²SCAN": 2.03, "PBEsol": 2.19, "LDA": 2.21, "HSE06": 2.12}, {"member": "Ge", "r²SCAN+rVV10": 2.2, "r²SCAN": 2.06, "PBEsol": 2.22, "LDA": 2.24, "HSE06": 2.15}, {"member": "Sn", "r²SCAN+rVV10": 2.45, "r²SCAN": 2.3, "PBEsol": 2.46, "LDA": 2.48, "HSE06": 2.38}], "agreement": {"margin": 0.05, "all methods": {"on_each_member's_sign": {"agree": 6, "disagree": 0}, "on_each_pair's_order": {"agree": 13, "disagree": 0, "too_close_to_tell": 2}}, "r²SCAN against r²SCAN+rVV10": {"on_each_member's_sign": {"agree": 6, "disagree": 0}, "on_each_pair's_order": {"agree": 13, "disagree": 0, "too_close_to_tell": 2}, "mean_difference": -0.153, "mean_absolute_difference_as_percent_of_the_mean_size": 6.1, "mean_absolute_difference_in_changes_between_members_as_percent_of_their_mean_size": 5.4}, "PBEsol against r²SCAN+rVV10": {"on_each_member's_sign": {"agree": 6, "disagree": 0}, "on_each_pair's_order": {"agree": 13, "disagree": 0, "too_close_to_tell": 2}, "mean_difference": 0.0333, "mean_absolute_difference_as_percent_of_the_mean_size": 1.3, "mean_absolute_difference_in_changes_between_members_as_percent_of_their_mean_size": 5.1}, "LDA against r²SCAN+rVV10": {"on_each_member's_sign": {"agree": 6, "disagree": 0}, "on_each_pair's_order": {"agree": 13, "disagree": 0, "too_close_to_tell": 2}, "mean_difference": 0.055, "mean_absolute_difference_as_percent_of_the_mean_size": 2.2, "mean_absolute_difference_in_changes_between_members_as_percent_of_their_mean_size": 6.2}, "HSE06 against r²SCAN+rVV10": {"on_each_member's_sign": {"agree": 6, "disagree": 0}, "on_each_pair's_order": {"agree": 13, "disagree": 0, "too_close_to_tell": 2}, "mean_difference": -0.0633, "mean_absolute_difference_as_percent_of_the_mean_size": 2.5, "mean_absolute_difference_in_changes_between_members_as_percent_of_their_mean_size": 5.7}}}, {"quantity": "the wurtzite phase's thickness coupling kt², in %", "methods_and_checks": ["DFT, for one domain at 0 K, from structures that the learned potential PET-MAD proposed. Each functional has its own relaxations. This quantity wasn't checked against measurements in GaN."], "members": [{"member": "Ti", "r²SCAN+rVV10": 2.1, "r²SCAN": 1.9, "PBEsol": 2.0, "LDA": 2.2, "HSE06": 2.0}, {"member": "Zr", "r²SCAN+rVV10": 2.9, "r²SCAN": 2.6, "PBEsol": 2.7, "LDA": 3.1, "HSE06": 2.9}, {"member": "Hf", "r²SCAN+rVV10": 2.8, "r²SCAN": 2.5, "PBEsol": 2.6, "LDA": 2.9, "HSE06": 2.8}, {"member": "Si", "r²SCAN+rVV10": 1.8, "r²SCAN": 1.6, "PBEsol": 1.7, "LDA": 1.9, "HSE06": 1.8}, {"member": "Ge", "r²SCAN+rVV10": 1.9, "r²SCAN": 1.6, "PBEsol": 1.7, "LDA": 1.9, "HSE06": 1.8}, {"member": "Sn", "r²SCAN+rVV10": 2.2, "r²SCAN": 1.9, "PBEsol": 2.0, "LDA": 2.2, "HSE06": 2.1}], "agreement": {"margin": 0.15, "all methods": {"on_each_member's_sign": {"agree": 6, "disagree": 0}, "on_each_pair's_order": {"agree": 12, "disagree": 0, "too_close_to_tell": 3}}, "r²SCAN against r²SCAN+rVV10": {"on_each_member's_sign": {"agree": 6, "disagree": 0}, "on_each_pair's_order": {"agree": 12, "disagree": 0, "too_close_to_tell": 3}, "mean_difference": -0.267, "mean_absolute_difference_as_percent_of_the_mean_size": 11.7, "mean_absolute_difference_in_changes_between_members_as_percent_of_their_mean_size": 9.6}, "PBEsol against r²SCAN+rVV10": {"on_each_member's_sign": {"agree": 6, "disagree": 0}, "on_each_pair's_order": {"agree": 12, "disagree": 0, "too_close_to_tell": 3}, "mean_difference": -0.167, "mean_absolute_difference_as_percent_of_the_mean_size": 7.3, "mean_absolute_difference_in_changes_between_members_as_percent_of_their_mean_size": 9.6}, "LDA against r²SCAN+rVV10": {"on_each_member's_sign": {"agree": 6, "disagree": 0}, "on_each_pair's_order": {"agree": 12, "disagree": 0, "too_close_to_tell": 3}, "mean_difference": 0.0833, "mean_absolute_difference_as_percent_of_the_mean_size": 3.6, "mean_absolute_difference_in_changes_between_members_as_percent_of_their_mean_size": 15.7}, "HSE06 against r²SCAN+rVV10": {"on_each_member's_sign": {"agree": 6, "disagree": 0}, "on_each_pair's_order": {"agree": 12, "disagree": 0, "too_close_to_tell": 3}, "mean_difference": -0.05, "mean_absolute_difference_as_percent_of_the_mean_size": 2.2, "mean_absolute_difference_in_changes_between_members_as_percent_of_their_mean_size": 10.8}}}, {"quantity": "the wurtzite phase's C33, in GPa", "methods_and_checks": ["DFT, for one domain at 0 K, from structures that the learned potential PET-MAD proposed. Each functional has its own relaxations. Against measurements, the stiffness of stress-free cells in r²SCAN+rVV10 had errors of −2 to +5% (5 values) in GaN."], "members": [{"member": "Ti", "r²SCAN+rVV10": 354.0, "r²SCAN": 350.0, "PBEsol": 335.0, "LDA": 357.0, "HSE06": 354.0}, {"member": "Zr", "r²SCAN+rVV10": 340.0, "r²SCAN": 337.0, "PBEsol": 322.0, "LDA": 343.0, "HSE06": 340.0}, {"member": "Hf", "r²SCAN+rVV10": 343.0, "r²SCAN": 340.0, "PBEsol": 324.0, "LDA": 346.0, "HSE06": 342.0}, {"member": "Si", "r²SCAN+rVV10": 376.0, "r²SCAN": 372.0, "PBEsol": 356.0, "LDA": 380.0, "HSE06": 375.0}, {"member": "Ge", "r²SCAN+rVV10": 371.0, "r²SCAN": 367.0, "PBEsol": 351.0, "LDA": 375.0, "HSE06": 370.0}, {"member": "Sn", "r²SCAN+rVV10": 360.0, "r²SCAN": 356.0, "PBEsol": 340.0, "LDA": 364.0, "HSE06": 359.0}], "agreement": {"margin": 1.5, "all methods": {"on_each_member's_sign": {"agree": 6, "disagree": 0}, "on_each_pair's_order": {"agree": 15, "disagree": 0}}, "r²SCAN against r²SCAN+rVV10": {"on_each_member's_sign": {"agree": 6, "disagree": 0}, "on_each_pair's_order": {"agree": 15, "disagree": 0}, "mean_difference": -3.67, "mean_absolute_difference_as_percent_of_the_mean_size": 1.0, "mean_absolute_difference_in_changes_between_members_as_percent_of_their_mean_size": 3.0}, "PBEsol against r²SCAN+rVV10": {"on_each_member's_sign": {"agree": 6, "disagree": 0}, "on_each_pair's_order": {"agree": 15, "disagree": 0}, "mean_difference": -19.3, "mean_absolute_difference_as_percent_of_the_mean_size": 5.4, "mean_absolute_difference_in_changes_between_members_as_percent_of_their_mean_size": 5.2}, "LDA against r²SCAN+rVV10": {"on_each_member's_sign": {"agree": 6, "disagree": 0}, "on_each_pair's_order": {"agree": 15, "disagree": 0}, "mean_difference": 3.5, "mean_absolute_difference_as_percent_of_the_mean_size": 1.0, "mean_absolute_difference_in_changes_between_members_as_percent_of_their_mean_size": 3.3}, "HSE06 against r²SCAN+rVV10": {"on_each_member's_sign": {"agree": 6, "disagree": 0}, "on_each_pair's_order": {"agree": 15, "disagree": 0}, "mean_difference": -0.667, "mean_absolute_difference_as_percent_of_the_mean_size": 0.2, "mean_absolute_difference_in_changes_between_members_as_percent_of_their_mean_size": 3.0}}}]}